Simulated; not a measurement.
{"formula": "ThSc2", "space_group": "R-3m", "property": "electric field gradients and quadrupole couplings", "method": {"name": "r²SCAN", "program": "dft", "known_error": "In our tests on 74 crystals, 83 quadrupole couplings of various elements lay typically 10% from the measured ones, and within 25% four times in five, though small ones can be far off."}, "notes": ["The gradients are for atoms at rest. Vzz is the tensor's principal value of largest size. A coupling is the size of eQVzz/h, for the isotope's tabulated quadrupole moment Q (Stone, IAEA, INDC(NDS)-0833, 2021).", "Spin–orbit coupling is left out, which can move the gradients at and beside Th. In our tests it moved some heavy elements' by next to nothing, and Bi's in Bi₂Se₃ by over half.", "We haven't compared a gradient at Th with measurement, so the known error doesn't cover it."], "caution": "Some of these results are doubtful; see the notes after them.", "values": {"sites": {"Th": {"Vzz_1e21_V_per_m2": -4.55, "asymmetry": 0.0, "isotope": "229Th", "quadrupole_coupling_size_MHz": 342, "highest_NQR_line_MHz": 103}, "Sc": {"Vzz_1e21_V_per_m2": 1.54, "asymmetry": 0.0, "Vzz_axis": "along c", "isotope": "45Sc", "quadrupole_coupling_size_MHz": 8.19, "highest_NQR_line_MHz": 1.75}}}, "structure": {"cell": {"a": 3.44, "c": 23.791}, "sites": [["Th", "3a", 0, 0, 0], ["Sc", "6c", 0, 0, 0.2207]], "relaxed_in": "r²SCAN", "starting_structure": "a calculated one, made by putting other elements into a structure from the Materials Project or the Crystallography Open Database and relaxing it with the learned potential PET-OMat"}, "ground_state": {"method": "r²SCAN", "program": "dft", "energy_above_hull_meV_per_atom": 31, "magnetic_order": "none"}, "notes_on_the_results": {"notes": ["At Th, a coarser mesh of k-points may change the gradient by up to a quarter, or by 0.04 × 10²¹ V/m² where it is small."]}, "run_times": {"this_property": ["r²SCAN single point with electric field gradients (3 atoms, 16,000 k-points): 21 s on 16 vCPUs (Intel Xeon).", "r²SCAN single point with electric field gradients (3 atoms, 6,125 k-points): 11 s on 4 vCPUs (AMD EPYC).", "Together these used 6.3 vCPU-minutes."]}}